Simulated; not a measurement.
{"formula": "Hf4Bi2AsP", "space_group": "P-3m1", "property": "orbital make-up of the electronic states", "method": {"name": "r²SCAN, with Löwdin's projections of the states", "program": "our DFT code", "known_error": "In our tests on 61 crystals, our DFT code and VASP agreed within 0.05 eV on a centre and 1 point on a share nine times in ten, but another choice of orbitals often changes a share by 10 to 60% of itself, and typically moves a centre by 0.1 eV, or by 0.3 for an early metal's d and 0.7 for a metal's p."}, "notes": ["Our DFT code projects the states on free atoms' orbitals, made orthogonal by Löwdin's method, and our own script averages over energy, so counts and shares are approximate.", "A shell's centre is the mean energy of the middle 80% of its filled states, over all its element's atoms, and its marks are the means around their 10% and 90% points. Its count includes its share of the bonds, so a formally empty shell has one too.", "Energies are from the Fermi level, and states are counted down to −17 eV. A shell may have gaps between its marks, so its centre is a mean and needn't be a level. Weight in a distant band can pull a mark far out, and the centre too.", "Densities of states are of both spins, and are converged to about 5%, except beside narrow peaks and in dips. Those at the Fermi level are averaged over about 0.1 eV, so beside a steep edge they take in its tail.", "The rest of the states lies in shells that aren't named, such as most elements' outer s, or in no orbital, as between the atoms. Most metals' empty p shells aren't projected on, so their neighbours' counts and shares take in part of that weight.", "These states are calculated without spin–orbit coupling, which would split Bi 6p and Hf 5d."], "values": {"filled_shells": {"Hf 5d": {"electrons_per_atom": 3.2, "centre_eV": -2.9, "lower_mark_eV": null, "upper_mark_eV": -0.5}, "Bi 6s": {"electrons_per_atom": 1.6, "centre_eV": -11.41, "lower_mark_eV": -12.3, "upper_mark_eV": -9.4}, "Bi 6p": {"electrons_per_atom": 3.6, "centre_eV": -3.02, "lower_mark_eV": -5.3, "upper_mark_eV": -1.1}, "As 4s": {"electrons_per_atom": 1.4, "centre_eV": -12.4, "lower_mark_eV": -13.3, "upper_mark_eV": -10.5}, "As 4p": {"electrons_per_atom": 3.7, "centre_eV": -4.5, "lower_mark_eV": -6.1, "upper_mark_eV": -3.0}, "P 3p": {"electrons_per_atom": 3.7, "centre_eV": -4.52, "lower_mark_eV": -6.1, "upper_mark_eV": -3.0}}, "states_at_the_fermi_level_per_eV_per_atom": 0.25, "mean_states_per_eV_per_atom_in_ranges_from_the_fermi_level": {"−1.5 to 0 eV": 0.46, "−0.3 to 0 eV": 0.25, "0 to 0.3 eV": 0.21, "0 to 1.5 eV": 0.39}, "shares_at_the_fermi_level_percent": {"Hf 5d": 88, "Bi 6p": 5, "As 4p": 1, "P 3p": 1, "Bi 6s": 1, "the rest": 5}, "states_at_the_fermi_level_per_eV_per_atom_of_its_element": {"Hf 5d": 0.44, "Bi 6s": 0.006, "Bi 6p": 0.046, "As 4s": 0.001, "As 4p": 0.021, "P 3p": 0.02}}, "structure": {"cell": {"a": 3.885, "c": 13.354}, "sites": [["Hf", "2d", "1/3", "2/3", 0.1055], ["Hf", "2d", "1/3", "2/3", 0.4042], ["Bi", "2d", "1/3", "2/3", 0.7465], ["As", "1a", 0, 0, 0], ["P", "1b", 0, 0, 0.5]], "relaxed_in": "r²SCAN", "starting_structure": "a calculated one from the Open Quantum Materials Database"}, "ground_state": {"method": "r²SCAN", "program": "our DFT code", "energy_above_hull_meV_per_atom": 2, "magnetic_order": "none"}, "notes_on_the_results": {"notes": ["Part of Hf 5d lies far down, among the s bands, which pull its lower mark down to −8.5 eV, so that isn't given as a value.", "Within 1.5 eV of the Fermi level the density of states, per eV and atom and averaged over about 0.1 eV, is highest (0.69) at the upper end of that range. Within 1.5 eV of the Fermi level it is lowest (0.20) at +0.15 eV."]}, "run_times": {"this_property": ["Our DFT code, r²SCAN single point with density of states (8 atoms, 363 k-points, 2,000-point k-mesh for the density of states): 23 s on 16 vCPUs (AMD EPYC)."]}}